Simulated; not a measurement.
{"conductor": "Ru (hcp)", "grain_boundary": "asymmetric 77° boundary (9 -5 -4 -3)/(-3 8 -5 -7)", "guest": "O", "series": ["One O atom in each repeat of the asymmetric 77° boundary (9 -5 -4 -3)/(-3 8 -5 -7) of Ru (hcp)"], "method_of_the_energies": "Plane-wave PAW DFT in our DFT code, at 0 K, without vibrations or spin–orbit coupling. The periodic cell has 204 atoms, and two boundaries about 15 Å apart, which an inversion makes alike. r²SCAN relaxed its atoms (to 0.015 eV/Å, on a coarser mesh, and without the program's test for saddles) and its third vector. The energies are single points on a mesh of 24 k-points in the whole zone, in a single layer along the normal, with a Gaussian smearing of 0.15 eV extrapolated to none, and with the search for lower electronic states on. Those in PBEsol and RPBE are on r²SCAN's structures, scaled evenly to each method's own bulk volume. The plane waves fade out smoothly around 540 eV in r²SCAN, 510 eV in PBEsol and 510 eV in RPBE. The segregation energy is the cost of moving the guest to the boundary from the perfect crystal, so a negative one favours the boundary. In the perfect crystal the guest has the lowest of 3 forms that r²SCAN relaxed, in holes that a learned potential proposed or in an atom's place. That cell is fixed, and has 144 sites and 66 k-points. Any of the host's atoms that are gained or lost count at the bulk's energy. The clean boundary has the same cutoffs and k-points.", "method_of_the_resistance": "Landauer transmission at zero bias between two semi-infinite perfect crystals, from plane-wave PAW DFT in our DFT code, in r²SCAN, PBEsol and LAK (the meta-GGA of Lebeda, Aschebrock and Kümmel), all on one structure. The junction's potential comes from a slab of 306 atoms, with about 15 Å or more of each crystal, k-points that span 38 Å or more, a Gaussian smearing of 0.1 eV and no search for lower electronic states. Each crystal's potential comes from a bulk run of its own. The plane waves fade out smoothly around 540 eV in r²SCAN, 510 eV in PBEsol and 570 eV in LAK. The conductance per area, G, is averaged over the electrons' energies at 300 K, with the atoms at rest, and is summed over 62 inequivalent k-points in r²SCAN, on a fixed mesh of 12×10. With G₁ and G₂ the perfect crystals' ballistic conductances, the specific resistance is 1/G − (1/G₁ + 1/G₂)/2, a formula that takes the arriving electrons' directions to be randomised. 1 fΩ m² is 10⁻¹⁵ Ω m². The junction is one boundary of the periodic cell, cut midway to the next on each side, and not relaxed again. The program's second, refined self-consistent run was left out.", "structure_found_by": "The clean boundary is the lowest that r²SCAN relaxed after a search on learned potentials. The learned potential PET-MAD relaxed one O atom in each of 128 of the boundary's holes, which gave 116 unlike sites that lie within 4 Å of its plane and beside a disturbed atom. This series takes that potential's three lowest, and others spread evenly over its ranks. This one was number 35 from the lowest, and r²SCAN relaxed it, with no annealing. The guests repeat with the cell.", "tests": "For three lone O and C atoms at such boundaries in Ru and Cu, finer meshes at the boundary changed the segregation energy by at most 0.025 eV (2.5%). A finer sum over k-points, with 15 Å of each crystal in place of 11, changed the added resistance by at most 3% of itself. Thicker grains weren't tested with a guest. Without one, grains about 1.7 times as thick changed the resistance by 7% in MoSi2, by 4% in Cu and by under 2% in seven other conductors. On 15 ordered grain boundaries in 11 conductors, 25 Å of each crystal in the slab changed the resistance by at most 0.5%. As a second code, SIESTA with TBtrans repeated 21 of our smaller general boundaries and faults in PBEsol, on the same structures and by the same formula. Of those, 9 had guests, and all were drawn at random. Our DFT code's whole resistance differed from SIESTA's by a median 0.9%, and by at most 19%.", "lab_check": "We found no usable measurement of what a known amount of an impurity adds to a boundary's resistance. On elemental metals' clean boundaries this method missed its lab check, as in earlier studies, since real polycrystals resisted up to several times as much. These energies haven't been compared with measurements.", "geometry": {"chosen": "At random, from the boundaries with unlike planes on the two sides that fit a small periodic cell, are turned by over 15° and lie over 10° from a symmetric one. It stands for a general boundary, but isn't a draw from a real film's.", "lower grain": {"plane": "(9 -5 -4 -3)", "along_x": "[-1 -4 5 -3]"}, "upper grain": {"plane": "(-3 8 -5 -7)", "along_x": "[-4 -1 5 -3]"}, "disorientation_deg": 77, "that_smallest_equivalent_rotation's_axis_from_the_boundary's_normal_deg": 36, "largest_strain_of_either_grain_in_the_plane_percent": 0.14, "r²SCAN_lattice_constants_A": [2.704, 2.704, 4.262]}, "doubts": ["Some of these results are doubtful; see the notes after them."], "guests_per_nm2": 1.09, "segregation_energy_eV": {"r²SCAN": -1.33, "PBEsol": -1.4, "RPBE": -1.3}, "resistance": {"r²SCAN": {"specific_resistance_fOhm_m2": 0.782, "conductance_per_fOhm_m2": 0.709, "perfect_crystal's_ballistic_conductance_per_fOhm_m2": {"lower grain": 1.53, "upper grain": 1.66}, "percent_of_channels_reflected": {"lower grain": 53.8, "upper grain": 57.2}, "percent_that_must_reflect_for_want_of_a_channel_at_the_same_wavevector_of_this_cell": {"lower grain": 1.0, "upper grain": 8.0}, "change_in_the_resistance_on_every_other_k_point_percent": -0.9}, "PBEsol": {"specific_resistance_fOhm_m2": 0.784, "conductance_per_fOhm_m2": 0.7066, "perfect_crystal's_ballistic_conductance_per_fOhm_m2": {"lower grain": 1.53, "upper grain": 1.65}, "percent_of_channels_reflected": {"lower grain": 53.7, "upper grain": 57.1}, "percent_that_must_reflect_for_want_of_a_channel_at_the_same_wavevector_of_this_cell": {"lower grain": 1.0, "upper grain": 8.0}, "change_in_the_resistance_on_every_other_k_point_percent": -0.8}, "LAK": {"specific_resistance_fOhm_m2": 0.789, "conductance_per_fOhm_m2": 0.706, "perfect_crystal's_ballistic_conductance_per_fOhm_m2": {"lower grain": 1.53, "upper grain": 1.66}, "percent_of_channels_reflected": {"lower grain": 54.0, "upper grain": 57.5}, "percent_that_must_reflect_for_want_of_a_channel_at_the_same_wavevector_of_this_cell": {"lower grain": 1.0, "upper grain": 9.0}, "change_in_the_resistance_on_every_other_k_point_percent": -0.8}}, "its_range_across_methods_as_percent_of_their_mean": 0.9, "resistivity_that_one_such_boundary_across_a_line_every_10_nm_would_add_uOhm_cm": {"r²SCAN": 7.82, "PBEsol": 7.84, "LAK": 7.89}, "the_clean_boundary": {"r²SCAN_energy_J_m2": 1.85, "specific_resistance_fOhm_m2": {"r²SCAN": 0.704, "PBEsol": 0.706, "LAK": 0.713}}, "added_resistance": {"fOhm_m2": {"r²SCAN": 0.078, "PBEsol": 0.078, "LAK": 0.077}, "as_percent_of_the_clean": {"r²SCAN": 11.1, "PBEsol": 11.1, "LAK": 10.7}, "agreement": "Every method has the resistance rise.", "fOhm_m2_on_every_other_k_point": {"r²SCAN": 0.079, "PBEsol": 0.078, "LAK": 0.077}}, "the_boundary": {"about": "In r²SCAN, against the perfect crystal with as many atoms. An atom is disturbed if its dozen or so nearest neighbours lie, as a root mean square, over 0.26 Å from their places on either side. Those counts, the distances and the holes are of the host's atoms alone. A guest's neighbours reach to 1.25 times its shortest bond to another element, allowing for the atoms' sizes.", "guests": [{"height_over_the_boundary's_plane_A": -1.4, "neighbours_A": [["Ru", 1.98], ["Ru", 1.99], ["Ru", 2.0], ["Ru", 2.12]], "Voronoi_volume_A3": 11.3, "Bader_charge_e": -0.95}], "the_guest_in_the_bulk": {"sort": "an added atom", "neighbours_A": [["Ru", 1.88], ["Ru", 1.91], ["Ru", 1.91], ["Ru", 1.91]], "Voronoi_volume_A3": 9.9, "Bader_charge_e": -0.98}, "farthest_that_a_host_atom_moved_A": 1.53, "with_the_guests": {"repeat's_area_A2": 92.0, "excess_volume_A3_per_A2": 0.34, "disturbed_atoms_per_nm2": 34.8, "thickness_of_their_layer_A": 6.6, "change_in_pairs_within_3.24_A_per_nm2": {"Ru–Ru": -23.9}, "shortest_distances_A": {"Ru–Ru": {"here": 2.35, "in_the_bulk": 2.64}}, "roomiest_hole's_distance_to_its_atoms_A": {"here": 2.25, "in_the_bulk": 1.89}}, "clean": {"repeat's_area_A2": 92.0, "excess_volume_A3_per_A2": 0.25, "disturbed_atoms_per_nm2": 32.6, "thickness_of_their_layer_A": 5.1, "change_in_pairs_within_3.24_A_per_nm2": {"Ru–Ru": -18.5}, "shortest_distances_A": {"Ru–Ru": {"here": 2.28, "in_the_bulk": 2.64}}, "roomiest_hole's_distance_to_its_atoms_A": {"here": 2.13, "in_the_bulk": 1.89}}}, "structure": {"repeat_in_the_plane_A": [[8.3278, 0.0, 0.0], [-1.3171, 11.0508, 0.0]], "lower_crystal": {"fills_the_heights_below_A": 0.0, "vectors_A": [[8.3278, 0.0, 0.0], [-1.3171, 11.0508, 0.0], [3.945, -2.4985, 0.2934]], "atoms_A": [["Ru", 4.272, 11.716, -1.051], ["Ru", 3.614, 9.329, -0.122]]}, "atoms_between_A": [["Ru", 3.406, 1.723, 0.106], ["Ru", -0.768, 6.83, 0.144], ["Ru", 6.03, 10.285, 0.409], ["Ru", 3.177, 4.331, 0.464], ["Ru", 1.636, 7.778, 0.699], ["Ru", 7.119, 1.832, 0.767], ["Ru", 5.583, 5.267, 0.991], ["Ru", 1.419, 10.403, 1.05], ["Ru", 5.373, 7.883, 1.307], ["Ru", 1.204, 2.757, 1.313], ["Ru", 5.143, 0.288, 1.605], ["Ru", 0.99, 5.385, 1.638], ["Ru", -0.549, 8.836, 1.879], ["Ru", 4.937, 2.88, 1.951], ["Ru", 3.4, 6.339, 2.17], ["Ru", 0.569, 0.39, 2.261], ["Ru", 3.18, 8.957, 2.469], ["Ru", 7.36, 3.815, 2.506], ["Ru", 7.115, 6.448, 2.758], ["Ru", 2.974, 1.349, 2.818], ["Ru", 5.574, 9.891, 3.014], ["Ru", 2.74, 3.951, 3.101], ["Ru", 1.185, 7.417, 3.313], ["Ru", 6.678, 1.453, 3.399], ["Ru", 5.122, 4.84, 3.65], ["Ru", 0.987, 10.052, 3.683], ["Ru", 4.969, 7.458, 3.902], ["Ru", 0.794, 2.364, 3.99], ["Ru", 3.392, 10.934, 4.279], ["Ru", 0.597, 4.946, 4.296], ["Ru", 7.284, 8.491, 4.47], ["Ru", 4.556, 2.461, 4.667], ["Ru", 3.0, 5.933, 4.847], ["Ru", 0.095, 0.041, 4.852], ["O", 2.231, 7.756, 4.979], ["Ru", 6.944, 3.477, 5.175], ["Ru", 6.69, 6.024, 5.26], ["Ru", 5.007, 9.466, 5.481], ["Ru", 2.532, 0.907, 5.488], ["Ru", 2.373, 3.533, 5.674], ["Ru", 0.663, 7.023, 5.964], ["Ru", 6.366, 1.134, 5.999], ["Ru", 0.267, 9.643, 6.262], ["Ru", 4.823, 4.555, 6.324], ["Ru", 4.467, 7.136, 6.598], ["Ru", 2.655, 9.023, 6.63], ["Ru", 0.485, 2.042, 6.687], ["Ru", 0.265, 4.688, 7.04], ["Ru", 6.218, 9.039, 7.527], ["Ru", 6.78, 6.488, 7.565], ["Ru", 4.678, 2.283, 7.625], ["Ru", 4.048, 10.755, 7.707], ["Ru", 2.202, 6.595, 7.989], ["Ru", 2.757, 4.028, 8.01], ["Ru", -0.5, 10.9, 8.293], ["Ru", 0.174, 8.265, 8.353], ["Ru", 6.491, 4.086, 8.523], ["Ru", 7.138, 1.568, 8.53], ["Ru", 4.515, 5.811, 8.84], ["Ru", 3.91, 8.4, 8.853], ["Ru", 1.939, 10.135, 9.049], ["Ru", 2.556, 1.652, 9.074], ["Ru", 0.562, 3.377, 9.351], ["Ru", -0.017, 5.918, 9.492], ["Ru", 5.648, 10.302, 9.73], ["Ru", 6.312, 7.728, 9.77], ["Ru", 4.946, 0.953, 9.98], ["Ru", 4.321, 3.488, 10.039], ["Ru", 2.361, 5.27, 10.297], ["Ru", 1.721, 7.819, 10.337], ["Ru", -0.271, 9.572, 10.61], ["Ru", 0.367, 1.083, 10.626], ["Ru", 6.719, 2.804, 10.852], ["Ru", 6.081, 5.343, 10.895], ["Ru", 4.115, 7.107, 11.172], ["Ru", 3.432, 9.679, 11.206], ["Ru", 2.779, 0.377, 11.429], ["Ru", 2.129, 2.911, 11.467], ["Ru", 0.161, 4.654, 11.748], ["Ru", -0.491, 7.232, 11.817], ["Ru", 5.846, 8.991, 12.053], ["Ru", 6.504, 0.492, 12.1], ["Ru", 4.53, 2.24, 12.34], ["Ru", 3.887, 4.784, 12.391], ["Ru", 1.916, 6.525, 12.642], ["Ru", 1.253, 9.105, 12.682], ["Ru", -0.729, 10.844, 12.93], ["Ru", -0.072, 2.34, 12.961], ["Ru", 6.293, 4.085, 13.215], ["Ru", 5.638, 6.641, 13.265], ["Ru", 3.662, 8.389, 13.508], ["Ru", 3.004, 10.949, 13.542], ["Ru", 2.343, 1.643, 13.791], ["Ru", 1.688, 4.197, 13.848], ["Ru", -0.284, 5.946, 14.097], ["Ru", -0.942, 8.507, 14.146], ["Ru", 5.411, 10.254, 14.392], ["Ru", 6.072, 1.759, 14.442], ["Ru", 4.1, 3.5, 14.683], ["Ru", 3.44, 6.061, 14.731], ["Ru", 1.463, 7.809, 14.976], ["Ru", 0.805, 10.367, 15.021]], "upper_crystal": {"fills_the_heights_above_A": 15.146, "vectors_A": [[-8.3278, 0.0, 0.0], [1.3171, -11.0508, 0.0], [-2.6312, 4.303, 0.2932]], "atoms_A": [["Ru", 0.808, 10.366, 15.024], ["Ru", -0.723, 10.838, 12.922]]}}, "notes_on_the_results": {"doubts": ["The host has changed its form, which the added resistance includes. With the guests taken out again, r²SCAN relaxes it to 1.14 eV a repeat above the clean form, where it has 0.778 fΩ m² against the clean form's 0.704.", "The guest moved by 0.9 Å from the potential's site, and may now be at another of this series."]}, "run_times": ["relaxations of the guest in the boundary's holes, on the learned potential PET-MAD (204 atoms): 318 s on 32 vCPUs (Intel Xeon).", "r²SCAN relaxation of the boundary with its guest, in our DFT code (204 atoms): 28 s on one H200.", "r²SCAN single points of the grains' perfect crystals, in our DFT code, 2 runs (2 atoms): 6 to 12 s each on one H200.", "r²SCAN relaxation of the clean boundary, in our DFT code (202 atoms): 14 s on one H200.", "relaxations of the guest in the perfect crystal's holes, on the learned potential PET-MAD (145 atoms): 95 s on 16 vCPUs (Intel Xeon).", "r²SCAN relaxation of the guest in the perfect crystal, in our DFT code, 3 runs (144 to 145 atoms): 184 to 344 s each on 16 vCPUs (AMD EPYC).", "r²SCAN single point of the perfect supercell, in our DFT code (144 atoms): 56 s on 16 vCPUs (AMD EPYC).", "r²SCAN single point of the guest in the perfect crystal, in our DFT code (145 atoms): 90 s on one H200.", "r²SCAN single point of the perfect supercell, in our DFT code (144 atoms): 72 s on one H200.", "PBEsol relaxation of the bulk, in our DFT code (2 atoms): 8 s on 16 vCPUs (AMD EPYC).", "PBEsol single point of the guest in the perfect crystal, in our DFT code (145 atoms): 56 s on one H200.", "PBEsol single point of the perfect supercell, in our DFT code (144 atoms): 40 s on one H200.", "RPBE relaxation of the bulk, in our DFT code (2 atoms): 9 s on 16 vCPUs (AMD EPYC).", "RPBE single point of the guest in the perfect crystal, in our DFT code (145 atoms): 57 s on one H200.", "RPBE single point of the perfect supercell, in our DFT code (144 atoms): 44 s on one H200.", "r²SCAN single point of the bicrystal with its guests, in our DFT code (204 atoms): 95 s on one H200.", "PBEsol single point of the bicrystal with its guests, in our DFT code (204 atoms): 40 s on one H200.", "PBEsol single points of the grains' perfect crystals, in our DFT code (2 atoms): 9 s on one H200.", "RPBE single point of the bicrystal with its guests, in our DFT code (204 atoms): 48 s on one H200.", "RPBE single points of the grains' perfect crystals, in our DFT code (2 atoms): 10 s on one H200.", "r²SCAN single point of the bicrystal, in our DFT code (202 atoms): 90 s on one H100.", "PBEsol single point of the bicrystal, in our DFT code (202 atoms): 56 s on one H200.", "RPBE single point of the bicrystal, in our DFT code (202 atoms): 45 s on one H200.", "r²SCAN transmission in our DFT code, 3 runs (305 to 306 atoms): 258 to 272 s each on one H200.", "PBEsol transmission in our DFT code, 2 runs (305 to 306 atoms): 231 to 237 s each on one H200.", "LAK transmission in our DFT code, 2 runs (305 to 306 atoms): 281 to 287 s each on one H200.", "r²SCAN relaxation of the boundary with its guests taken out again, in our DFT code (202 atoms): 19 s on one H200."]}